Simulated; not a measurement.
{"formula": "BaSrMnWO6", "space_group": "F-43m", "property": "altermagnetism and spin splitting", "method": {"name": "r²SCAN+U (U = 1.7 eV on Mn and 3 eV on W)", "program": "dft", "known_error": "Its classing of a given order agreed with a second analysis for all 137 antiferromagnets in our tests, so it is as sure as the calculated order and structure."}, "notes": ["In the calculated order, spins are opposed in half of the Mn–Mn pairs at 5.76 Å and in all at 8.14 Å. The real crystal's pattern can be another.", "The values leave out spin–orbit coupling.", "The remaining notes are on the crystal's structure and ground state.", "In our tests on oxides of divalent Mn or Ni, the gap in r²SCAN with a U was mostly too narrow, by up to 1.8 eV.", "r²SCAN+U can choose the wrong magnetic order, or give one to a crystal that really has none."], "values": {"is_altermagnet": false, "largest_spin_moment_within_a_sphere_μB": 4.2}, "structure": {"cell": {"a": 8.142}, "sites": [["Ba", "4a", 0, 0, 0], ["Sr", "4b", 0.5, 0.5, 0.5], ["Mn", "4c", 0.25, 0.25, 0.25], ["W", "4d", 0.75, 0.75, 0.75], ["O", "24g", 0.5141, 0.25, 0.25]], "relaxed_in": "r²SCAN+U (U = 1.7 eV on Mn and 3 eV on W)", "starting_structure": "a calculated one from the Materials Project"}, "ground_state": {"method": "r²SCAN+U", "program": "dft", "energy_above_hull_meV_per_atom": 19, "magnetic_order": "antiferromagnetic"}, "notes_on_the_results": {"notes": ["It isn't an altermagnet, since a translation takes one spin's atoms to the other's, which makes the two spins' bands the same at every k-point. None of the orders that were searched is one."]}}